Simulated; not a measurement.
{"formula": "SrNi2Sn", "space_group": "P6_3/mmc", "property": "relaxed structure and formation energy", "method": {"name": "r²SCAN", "program": "dft", "known_error": "On alloys and other crystals with few anions or none in our tests, it missed measured formation enthalpies by 0.05 eV per atom and volumes by 1.5% on average. Its competing phases and elements may have used any of our builds. Put on one zero, their energies agreed within 0.13 meV per atom in nine of ten, but about one magnetic run in fifty ended in another state."}, "notes": ["A learned potential took the relaxation's first steps, and DFT finished it. No distortion of lower symmetry was looked for, except any that an order of spins or orbitals brings, so the crystal may be unstable against one.", "The values with spin–orbit coupling rest on a further run, with no atom moved. All the others leave it out.", "The hull is built from a list of measured and predicted phases of these elements, in the same method. Most of those were relaxed by a learned potential and then loosely by DFT, which in a few left the potential's cell as it was.", "In our tests the cohesive energies of 22 transition metals missed by 0.4 eV per atom on average, and a compound carries its elements' errors in proportion.", "The states at the Fermi level are averaged over about 0.1 eV.", "The formation energy is relative to fcc Sr (ferromagnetic in r²SCAN, unlike the real metal; the moments lower that metal by about 8 meV per Sr atom), ferromagnetic fcc Ni and grey Sn.", "Our list of phases has no other structure of this formula, so none was compared.", "r²SCAN puts grey tin, the reference for Sn, about 0.1 eV per atom too far below white tin, the metal (against the real difference in Mehl et al., arXiv:2010.07168). So a metal's formation energy can be about 0.1 eV too high for each Sn atom, as our fit to measured intermetallics also finds, with a wide scatter. That changes its energy above the hull only where elemental Sn is a competing phase."], "structure": {"cell": {"a": 4.347, "c": 10.535}, "sites": [["Sr", "2c", "1/3", "2/3", 0.25], ["Ni", "4f", "1/3", "2/3", 0.5308], ["Sn", "2a", 0, 0, 0]], "relaxed_in": "r²SCAN", "before_relaxation": {"source": "a calculated one from the Alexandria database", "space_group": "P6_3/mmc", "cell": {"a": 4.387, "c": 10.587}, "sites": [["Sr", "2c", "1/3", "2/3", 0.25], ["Ni", "4f", "1/3", "2/3", 0.5319], ["Sn", "2a", 0, 0, 0]]}}, "values": {"formation_energy_eV_per_atom": -0.321, "energy_above_hull_meV_per_atom": 77, "cohesive_energy_eV_per_atom": 3.91, "band_gap_eV": 0.0, "states_at_fermi_level_per_eV_per_atom": 0.58, "unenhanced_sommerfeld_coefficient_mJ_per_K2_per_mol_of_atoms": 1.37, "density_g_per_cm3": 6.23, "volume_Å3_per_atom": 21.56, "magnetic_order": "none", "formation_energy_with_spin_orbit_eV_per_atom": -0.321, "band_gap_with_spin_orbit_eV": 0.0, "states_at_fermi_level_with_spin_orbit_per_eV_per_atom": 0.58, "dimensions_of_bonding": 3, "is_polar": false, "nearest_neighbours_Å": {"Ni–Sn": 2.53, "Sr–Ni": 2.96}, "neighbours": {"Sr": "8 Ni (2 at 2.96 and 6 at 3.41 Å, the nearest two 180° apart) and 6 Sn at 3.64 Å", "Ni": "3 Sn at 2.53 Å, 3 Ni at 2.59 Å and 4 Sr (1 at 2.96 and 3 at 3.41 Å)", "Sn": "6 Ni at 2.53 Å and 6 Sr at 3.64 Å [distorted icosahedron]"}, "lowest_mixture_of_other_formulas": [{"formula": "SrSn", "space_group": "Cmcm", "share_of_atoms": 0.5, "formation_energy_eV_per_atom": -0.795, "structure_is_from": "the Materials Project"}, {"formula": "Ni", "share_of_atoms": 0.5}], "energy_above_that_mixture_meV_per_atom": 77}, "notes_on_the_results": {"notes": ["The relaxed crystal is itself among the listed phases, one built by analogy with a form of SrNi₂Ge.", "No lower state came from starting with parallel or opposed spins."]}, "run_times": {"relaxation_and_ground_state": ["The learned potential PET-OMat, first guess at the structure, which DFT may not use (8 atoms): 11 s on 4 vCPUs (AMD EPYC).", "r²SCAN single point, 9 runs (8 atoms): from 8 s (81 k-points, spin-polarised) to 30 s (720 k-points) on 4 vCPUs (Intel Xeon), summing to 3.2 min.", "r²SCAN single point, 2 runs (16 atoms, 128 k-points, spin-polarised, light settings): 16 to 26 s each on 16 vCPUs (Intel Xeon).", "r²SCAN relaxation (8 atoms, 324 k-points, 5 steps): 29 s on 4 vCPUs (Intel Xeon).", "r²SCAN relaxation (8 atoms, 720 k-points, 4 steps): 10 s on 16 vCPUs (Intel Xeon).", "r²SCAN single point with band energies (8 atoms, 324 k-points, bands at 128 k-points): 29 s on 4 vCPUs (Intel Xeon).", "r²SCAN single point with density of states (8 atoms, 147 k-points, 1,176-point k-mesh for the density of states): 14 s on 4 vCPUs (Intel Xeon).", "r²SCAN+SOC single point with density of states (8 atoms, 147 k-points, 1,176-point k-mesh for the density of states): 20 s on 16 vCPUs (Intel Xeon).", "Together these used 38 vCPU-minutes."]}}